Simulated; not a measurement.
{"step": "Si–H → bare Si + H in a nearby bond, in a cell of charge +1", "site": "a dangling bond on Si, backed by two Si and one Ge (a model of the Pb1 centre)", "place": "1.0 Å into the Si₀.₇₅Ge₀.₂₅ from interface 1, strained Si₀.₇₅Ge₀.₂₅(001) under SiO₂", "stack": "SiO₂ on strained Si₀.₇₅Ge₀.₂₅(001)", "series": ["H that leaves one passivated site, to end in a nearby bond (at H109, a dangling bond on Si, backed by two Si and one Ge (a model of the Pb1 centre)) in a stack of SiO₂ on strained Si₀.₇₅Ge₀.₂₅(001), by the charge", "the step X–H → bare X + H in a nearby bond, in a cell of charge +1 (X is the site's own atom), at the dangling bonds in a stack of SiO₂ on strained Si₀.₇₅Ge₀.₂₅(001)", "X–H → bare X + H in a nearby bond, in a cell of charge +1 (X is the site's own atom), at the dangling bond that H109 leaves in a stack of SiO₂ on Si(001) (model 3), and in stacks of the same bonding, by the channel's share of Ge"], "model": "The clean cell has 208 atoms and is 10.9 × 10.9 Å in the plane. It repeats 18 Å of Si₀.₇₅Ge₀.₂₅ and 12 Å of amorphous SiO₂, with no vacuum. In the plane the Si₀.₇₅Ge₀.₂₅ has r²SCAN's lattice constant of Si (a = 5.444 Å). The alloy is ordered, but its atoms that bond to the film's anions are all Si, and so are those that bear H. Its band edges are those of a 16-atom cell of another order, which in r²SCAN lay within 0.06 eV (about 10% of the gap) of the mean of six random 64-atom ones. The film is one small, fully bonded network of about 2.2 g/cm³, which stands in for the glass. The channel's atoms with one, two and three bonds to O number 2, 5 and 2 at interface 1, and 2, 5 and 0 at interface 2. The cell has the bonds of a model of SiO₂ on Si(001). That is one of 48 networks that were annealed by switching bonds under a model of springs, with six H atoms on chosen sorts of site. The learned potential PET-MAD relaxed the lowest, and r²SCAN chose among eight for a low energy, a clean gap, a small field in the channel and a usual density. The cell was aged until 47 anneals and pushes with PET-MAD proposed nothing that r²SCAN put 0.01 eV lower. r²SCAN then relaxed its atoms and its period. A real interface has many local structures, and this is only one. The disorder of so small a cell leaves a built-in field of about 0.5 V/nm in the film, in HSE06, which shifts its levels with depth. The alloy's order has two planes of pure Si and two of half Ge in turn, which a trend with depth will follow. The three planes beside interface 2 have no Ge.", "method": "Plane-wave PAW DFT in our DFT code, with waves that fade out about a cutoff of 510 eV and end at 561, the one k-point (¼, ¼, ¼) and 0.01 eV of Gaussian smearing. A model of springs sketched routes for this step, with its possible partners and the sides from which they meet. A learned potential followed those, and proposed 4 routes. The meta-GGA r²SCAN took a single point at each one's top, and relaxed the ends of each, with all atoms free in a fixed lattice. It ran a climbing-image nudged elastic band of five inner images on 2 of them, and the one with about the lowest top is given, with a preference for the named bonds and for low ends. The screened hybrid HSE06 then relaxed that route's ends and band again. The values in the double range-separated hybrid HISS are single points on HSE06's structures. A charge's periodic images are removed by this study's own solution of Komsa and Pasquarello's model for layered dielectrics. A band edge is the bulk's in the same functional, lined up by the potential in its layer. Every functional's start, top and end were solved with a search for lower electronic states. This is one step at one site of one model, and another mechanism can be lower. The energies have no vibrations, tunnelling or temperature.", "known_errors": "Against 10 measured activation energies of H₂'s reaction with dangling bonds and of the H's loss, with zero-point terms, HSE06 was 0.35 eV off on average (16% of their size). That missed our marks, but beat predicting no change between like cases. The others' mean misses were: HISS 0.36 eV (17%), r²SCAN 0.39 eV (18%). At the Si and Ge of a channel, its barriers counted from H₂ in the gas were on average 0.33 eV too low (21%), and its energies to free an H atom 0.48 eV too high (18%). Some of the measured barriers count from H₂ dissolved in the oxide, which could move that first error by 0.1 eV (6%) either way. Those are all in Si, SiGe, SiC or SiO₂, and no other material's, passivant's or step's energy was checked. In 162 cases drawn at random, a wider search from another seed found a top over 0.1 eV lower in r²SCAN for 11, by up to 1.05 eV (65% of its barrier). In 124 cases, VASP's r²SCAN barrier on the same structures differed by 0.01 eV on average (0.9%).", "notes": ["In HSE06, HISS and r²SCAN the start has a hole in the stack's own bands, or on atoms further from the site. Its energy then may depend on this thin cell, so no barrier or reaction energy uses it."], "conventions": "The reaction energy is the end's less the start's. Each is this route's own local minimum, with the reactants or the products side by side, and their lowest form can lie well under it. Atoms keep their numbers in the clean stack, but for added ones and the site's own H, which follow those, and z runs across the layers. Each near atom is given in one periodic image, so a bond may cross the cell's edge. An IAO charge is an atom's charge in our DFT code's intrinsic atomic orbitals. This thin cell's gap is wider than the bulk's, so it can hold a carrier on atoms that it would leave in a thick layer.", "bonds_in_HSE06": {"broken": ["Si94–Si101", "Si102–H209"], "formed": ["Si94–H209", "Si101–H209"]}, "reverse_barrier_eV": {"HSE06": 0.58, "HISS": 0.71, "r²SCAN": 0.57}, "eV over the neutral passivated site alone and a hole at the valence edge of Si₀.₇₅Ge₀.₂₅": {"top": {"HSE06": 2.51, "HISS": 2.54, "r²SCAN": 2.61}, "end": {"HSE06": 1.93, "HISS": 1.83, "r²SCAN": 2.04}}, "paths": {"HSE06": {"distance_along_it_angstrom": [0.0, 0.84, 1.71, 2.51, 3.18, 3.43, 4.28], "uncorrected_energy_eV": [0.0, 0.25, 1.44, 2.1, 1.77, 1.68, 1.51], "lengths_angstrom": {"Si94–Si101": [2.34, 2.35, 2.38, 2.58, 2.96, 3.06, 3.12], "Si94–H209": [3.21, 2.81, 2.01, 1.57, 1.56, 1.55, 1.58], "Si101–H209": [3.85, 3.23, 2.57, 1.93, 1.62, 1.61, 1.62], "Si102–H209": [1.47, 1.47, 1.51, 1.98, 2.55, 2.72, 3.18]}}, "r²SCAN": {"distance_along_it_angstrom": [0.0, 0.59, 1.31, 1.98, 2.57, 3.45, 4.29], "uncorrected_energy_eV": [0.0, 0.1, 0.69, 1.77, 2.2, 1.79, 1.62], "lengths_angstrom": {"Si94–Si101": [2.34, 2.34, 2.36, 2.4, 2.58, 3.07, 3.12], "Si94–H209": [3.22, 3.0, 2.47, 1.84, 1.57, 1.56, 1.58], "Si101–H209": [3.86, 3.47, 2.84, 2.39, 1.91, 1.61, 1.62], "Si102–H209": [1.47, 1.47, 1.47, 1.56, 2.01, 2.73, 3.18]}}}, "hydrogen's_vibrations_in_r²SCAN": {"moving_atoms_with_all_others_held": ["H209"], "harmonic_modes_per_cm": {"start": [598, 657, 2261], "top": ["487i", 653, 1784], "end": [623, 759, 2025]}, "zero_point_energy_to_add_eV": {"barrier": {"H": -0.067, "D": -0.047}, "reverse_barrier": {"H": -0.06, "D": -0.042}, "reaction_energy": {"H": -0.007, "D": -0.005}}}, "rates": {"about": "Estimates as (kT/h) exp(−barrier/kT), with any zero-point term above, and with no entropy or tunnelling. They are for atoms that already lie as at that end, so the supply of a reactant isn't in them. A barrier under 0.15 eV has none, nor has a path with no top between its ends, or an end that is held or that lies over a dip. The isotope ratio is from the harmonic partition functions of the modes above. An error of 0.1 eV is a factor of 18 at 125 °C, and of 6 at 400 °C.", "reverse at 125 °C": {"log10_per_second": {"HSE06": 6.3, "HISS": 4.7, "r²SCAN": 6.5}, "spread_in_decades": 1.8, "rate_over_that_with_D_for_every_moving_H": 1.8}, "reverse at 400 °C": {"log10_per_second": {"HSE06": 9.3, "HISS": 8.3, "r²SCAN": 9.3}, "spread_in_decades": 1.0, "rate_over_that_with_D_for_every_moving_H": 1.6}}, "electrons_in_HSE06": {"gap of Si₀.₇₅Ge₀.₂₅, eV": 0.91, "start": {"iao_charges": {"H209": -0.06, "Si102": 0.02, "Si94": -0.11, "Si101": 1.11}, "hirshfeld_spins": {"Ge25": 0.02, "Si22": 0.02, "Ge31": 0.02, "Ge33": 0.02}}, "top": {"iao_charges": {"H209": 0.03, "Si102": -0.06, "Si94": 0.04, "Si101": 1.17}, "hirshfeld_spins": {"Si102": 0.52}, "localised orbitals over the valence edge of Si₀.₇₅Ge₀.₂₅": [{"eV": 0.47, "spin": "down", "filling": 0.0, "largest_shares": {"Si102": 0.34, "Si94": 0.08, "H209": 0.07, "Si86": 0.06}}]}, "end": {"iao_charges": {"H209": -0.17, "Si102": -0.08, "Si94": 0.19, "Si101": 1.32}, "hirshfeld_spins": {"Si102": 0.56}, "localised orbitals over the valence edge of Si₀.₇₅Ge₀.₂₅": [{"eV": 0.5, "spin": "down", "filling": 0.0, "largest_shares": {"Si102": 0.41, "Si94": 0.08}}]}}, "ends_in_HSE06": {"start": [{"atom": "H209", "bonds_angstrom": {"Si102": 1.472}}, {"atom": "Si102", "bonds_angstrom": {"H209": 1.472, "Si97": 2.333, "Si94": 2.335, "Ge91": 2.364}, "bond_angles_degrees": [101.7, 109.0, 109.2, 111.1, 112.5, 112.9]}, {"atom": "Si94", "bonds_angstrom": {"Si102": 2.335, "Si86": 2.337, "Si101": 2.34, "Si85": 2.363}, "bond_angles_degrees": [101.4, 105.0, 105.0, 111.7, 116.0, 116.2]}, {"atom": "Si101", "bonds_angstrom": {"O171": 1.626, "O144": 1.64, "Si94": 2.34, "Ge93": 2.409}, "bond_angles_degrees": [106.6, 107.3, 107.9, 109.1, 109.5, 116.2]}], "end": [{"atom": "H209", "bonds_angstrom": {"Si94": 1.576, "Si101": 1.62}, "bond_angles_degrees": [154.8]}, {"atom": "Si102", "bonds_angstrom": {"Si94": 2.299, "Si97": 2.346, "Ge91": 2.359}, "bond_angles_degrees": [102.9, 108.0, 109.1]}, {"atom": "Si94", "bonds_angstrom": {"H209": 1.576, "Si102": 2.299, "Si86": 2.327, "Si85": 2.34}, "bond_angles_degrees": [98.1, 99.0, 108.1, 109.1, 117.4, 121.7]}, {"atom": "Si101", "bonds_angstrom": {"O171": 1.597, "O144": 1.604, "H209": 1.62, "Ge93": 2.387}, "bond_angles_degrees": [89.2, 96.7, 104.7, 112.9, 115.6, 127.7]}]}, "near_atoms_in_HSE06_angstrom": {"start": {"H209": [1.15, 1.43, 1.24], "Si94": [-0.1, 0.07, -1.38], "Si101": [-1.17, -1.42, 0.07], "Si102": [1.6, 1.04, -0.11], "O171": [-1.67, -0.56, 1.36], "O144": [-0.11, -2.56, 0.55], "O152": [-0.93, 1.9, 2.07], "Si123": [-2.15, 0.83, 2.03], "Si97": [3.22, -0.57, 0.37], "Si86": [1.14, -1.29, -2.83], "O197": [2.71, -1.34, 1.7], "Si85": [-1.5, 1.56, -2.57], "Si104": [0.94, -3.72, 0.01], "O107": [3.47, -1.69, -0.77], "Ge93": [-2.89, -2.56, -1.17], "Si125": [-0.46, 3.44, 2.32], "Ge91": [2.62, 2.83, -1.27], "Si138": [2.45, -1.32, 3.29], "O191": [1.12, 3.84, 2.12], "O108": [4.72, 0.04, 0.36], "Si73": [2.57, 0.14, -4.02], "Si80": [-0.13, 2.85, -3.97], "O177": [3.09, 0.05, 3.81], "O174": [-2.55, -3.6, 2.38], "Si81": [3.97, 1.47, -2.67], "Si87": [-1.59, -3.95, -2.65]}, "top, those over 0.1 Å from the start": {"H209": [0.0, 0.0, 0.0], "Si94": [-0.07, 0.11, -1.56], "Si102": [1.63, 1.1, -0.23], "O152": [-0.85, 1.82, 2.01], "Si86": [1.19, -1.38, -2.85], "O197": [2.63, -1.28, 1.71], "Ge91": [2.64, 2.93, -1.31]}, "end, those over 0.1 Å from the start": {"H209": [-0.95, -0.69, -0.85], "Si94": [0.06, 0.27, -1.59], "Si101": [-1.4, -1.72, 0.31], "O171": [-1.66, -0.63, 1.45], "O152": [-0.84, 1.83, 2.03], "Si85": [-1.52, 1.63, -2.66], "O107": [3.4, -1.62, -0.75], "Ge93": [-3.0, -2.67, -1.19]}}, "other_routes_in_r²SCAN": ["Its top lies 0.10 eV over the given one's."], "run_times": ["r²SCAN relaxation in our DFT code (208 atoms): 37 s on 16 vCPUs (AMD EPYC).", "r²SCAN single point with a search for lower states in our DFT code, 4 runs (208 atoms): 97 to 308 s each on 16 vCPUs (AMD EPYC, AMD EPYC 9R45, Intel Xeon 6975P-C, Intel Xeon Platinum 8375C).", "sketches of the reaction's routes from a model of springs: 3 s on 2 vCPUs (AMD EPYC).", "searches for saddles and their ends with a learned potential, and not DFT (208 atoms): 33 s on one shared H100.", "r²SCAN single point in our DFT code, 4 runs (208 atoms): 111 to 196 s each on 16 vCPUs (Intel Xeon).", "r²SCAN relaxation of a reaction's end in our DFT code, 8 runs (208 atoms): 99 to 1,184 s each on 16 vCPUs (AMD EPYC, Intel Xeon).", "r²SCAN elastic band in our DFT code, 2 runs (208 atoms): 2,006 to 3,983 s each on 16 vCPUs (Intel Xeon, Intel Xeon 6975P-C).", "HSE06 relaxation in our DFT code (208 atoms): 221 s on 16 vCPUs (AMD EPYC).", "HSE06 single point with a search for lower states in our DFT code, 4 runs (208 atoms): 32 to 34 s each on one H100.", "HSE06 relaxation of a reaction's end in our DFT code, 2 runs (208 atoms): 18 s each on one H100.", "HSE06 elastic band in our DFT code (208 atoms): 190 s on one H100.", "HISS single point with a search for lower states in our DFT code, 3 runs (208 atoms): 43 to 45 s each on one H100.", "HISS single point with a search for lower states in our DFT code (208 atoms): 58 s on one H200.", "r²SCAN displacements of hydrogen in our DFT code, 3 runs (208 atoms): 232 to 365 s each on 16 vCPUs (AMD EPYC 9R45, Intel Xeon 6975P-C)."]}